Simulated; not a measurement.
{"fragment": "Al", "formula": "Al", "covered_by": "Al*, 16 in the cell, or 14.9 a nm²", "face": "RuAl(100)", "about": "Part of a network of reactions for the thermal atomic layer deposition of RuAl on itself. The slab was cut from the crystal at rev-vdW-DF2's lattice (a = 2.993 Å), and is 8.8 Å thick, with its lowest 57% of atoms held and Al outermost. In rev-vdW-DF2 it had the lowest surface energy of 8 endings of 5 low-index faces that aren't polar, each in its smallest cell, at chemical potentials midway between those of the film's equilibria with its two neighbouring solids. In rev-vdW-DF2's tests of this slab with Cl, CO and an adatom, a finer k-mesh than the energies' moved an energy of adsorption by up to 0.02 eV (0.9%), a wider cell (where the site was the same) by 0.02 eV (0.9%), and more held layers by 0.02 eV (1.2%), where the percentages are of those energies' mean size.", "method": "Plane-wave PAW DFT in our DFT code. rev-vdW-DF2 made the structures and vibrations, from starts that learned potentials proposed, and r²SCAN+rVV10, optB88-vdW and RPBE are single points on those structures. optB88-vdW is close kin to rev-vdW-DF2, so their agreement shows little. RPBE has no dispersion, so it binds large fragments too weakly, to the slab and to each other. A star marks what is adsorbed. Energies are electronic, with no zero-point energy unless they say so. PET-MAD ran with D3 dispersion. The slab is Al48Ru36, with its lowest 48 atoms held, in a cell of 1.07 nm² by 25 Å, with a dipole correction. Its k-mesh is 2×2 shifted for structures and 3×3 for energies, which are extrapolated from a Gaussian smearing of 0.2 eV. Each energy had a search for lower electronic states. rev-vdW-DF2's also tested for a magnet, and the other methods have spin only where it found one. In a bond or a structure the slab's atoms are marked (s) and the layer's (l), and z is from the slab's highest atom under the layer alone. Atoms count as bonded within 1.22 times the sum of their covalent radii plus 0.1 Å, and hollows of different stacking aren't told apart. Wavenumbers are with the slab held still, so by the reduced mass the stretch of a bond to one of its atoms is too low, by up to about half where that atom is much the lighter. The layer is held still too, so the stretch of a heavy atom's bond to one of its light atoms can be several times too low. The layer serves as the surface. Its atoms stay near their places in the lowest arrangement found in which all touch the slab, and none of the slab's moves by over about 1.8 Å. Each energy is taken against that layer alone. Whatever the equation names is added to the whole layer. Whether such a layer would form, or last at a process's temperature, isn't tested here.", "the_layer_alone_in_rev-vdW-DF2": {"copies_by_their_bonds": {"Al to 4 Al and 1 Ru": 8, "Al to 4 Al": 4, "no bond to the slab": 4}, "contacts_of_bonding_length_between_copies": {"Al–Al": 40}}, "known_errors": ["Against 9 binding energies of H, O and small molecules on Ru, Rh and Ir, derived from measurements, the mean absolute error was 0.33 eV (29% of the mean size) in rev-vdW-DF2, 0.49 (43%) in r²SCAN+rVV10, 0.33 (29%) in optB88-vdW and 0.29 (25%) in RPBE. In rev-vdW-DF2, all of them were too strong. RPBE's error is mostly that of NH₃ and two alkanes, which it binds too weakly or not at all. In rev-vdW-DF2, 7 differences between them of over 0.2 eV (0.61 on average) were 25% off, and 100% had the right sign. So rev-vdW-DF2 missed our pass mark (0.2 eV and 25%, with differences under 50% off and 85% right in sign). Trends between faces are barely tested. No measured case had a halogen, a precursor or a large ligand, or was on Mo or a compound.", "That check is of clean faces. Among spectators only two values were checked, water's binding among O on Ru and CO's barrier to burning among O on Rh (with 0.44 of a layer, against the measured 0.5), and the mean absolute error was 0.18 eV (20% of the mean size) in rev-vdW-DF2, 0.33 (37%) in r²SCAN+rVV10, 0.18 (21%) in optB88-vdW and 0.27 (30%) in RPBE. These are too few for a pass.", "A lower arrangement may exist. A fragment that is no step's reactant has seldom had such a start.", "Of 161 random states and tops on covered faces, a search twice as long from another seed found one lower by over 0.1 eV for 29 (18%), by 1.12 eV at most, and only a higher one for 25. It found one for 1 of the 2 that had none.", "In 14 random cases with no spin in the narrower cells, VASP's r²SCAN+rVV10 gave the saddles' heights over their two ends within 0.008 eV of this program's on average (1.0% of their mean size), and 0.04 eV at worst."], "search": "The learned potential PET-MAD relaxed 32 starts. Another learned potential relaxed the lowest again, with more starts. DFT relaxed 2 of the proposed structures.", "reaction": "Al(solid) → Al*", "its_energy_eV": {"covered": {"rev-vdW-DF2": -0.08, "r²SCAN+rVV10": -0.14, "optB88-vdW": -0.1, "RPBE": -0.03, "range": "0.11 eV, of values near zero (0.06 eV without RPBE)", "signs": "too near zero to tell"}, "clean": {"rev-vdW-DF2": 0.77, "r²SCAN+rVV10": 1.05, "optB88-vdW": 0.68, "RPBE": 0.73}}, "rise_from_the_clean_face_eV": {"rev-vdW-DF2": -0.85, "r²SCAN+rVV10": -1.19, "optB88-vdW": -0.78, "RPBE": -0.76, "range": "0.43 eV, 48% of their mean size (0.41 eV without RPBE)", "signs": "agree"}, "in_rev-vdW-DF2": {"bonded": "Al to 5 Al", "bonded_on_the_clean_face": "Al to 4 Al", "bonds_to_the_slab_Å": {"Al1–Al(l)": [2.71, 2.71, 2.75, 2.76, 2.78]}, "bader_charge_e": 0.08, "work_function_eV": {"the_layer_alone": 4.3, "with_it": 4.32}, "wavenumbers_cm-1": "175 183 209", "structure_Å": "Al1 0.00 0.00 3.42; Al(l) -0.20 2.07 1.61; Al(l) 2.16 0.46 1.85; Al(l) -2.31 1.54 3.32; Al(l) -1.99 -0.62 1.62; Al(l) 0.40 -2.17 1.85"}, "doubts": ["Some of these results are doubtful; see the notes after them."], "notes_on_the_results": {"doubts": ["The layer itself may not last. In rev-vdW-DF2 a structure of it in which a copy rose out of contact with the slab lay 0.46 eV lower, and was set aside."]}, "run_times": ["a search for a fragment's layers with the learned potential PET-MAD (108 atoms): 731 s on 16 vCPUs (AMD EPYC).", "anneals by molecular dynamics, and relaxations with a learned potential, and not DFT (100 atoms): 118 s on one shared H100.", "relaxations with a learned potential, and not DFT, 2 runs (100 to 101 atoms): 1 to 4 s each on one shared H100.", "rev-vdW-DF2 relaxation of a slab in our DFT code, 7 runs (100 to 101 atoms): 37 to 77 s each on 16 vCPUs (AMD EPYC, Intel Xeon).", "rev-vdW-DF2 single point on a slab in our DFT code, with a search for lower electronic states, 3 runs (100 to 101 atoms): 24 to 329 s each on 16 vCPUs (AMD EPYC).", "a search for a fragment's poses with the learned potential PET-MAD (101 atoms): 107 s on 16 vCPUs (Intel Xeon).", "r²SCAN+rVV10 single point on a slab in our DFT code, with a search for lower electronic states, 2 runs (100 to 101 atoms): 135 to 184 s each on 16 vCPUs (AMD EPYC, Intel Xeon).", "optB88-vdW single point on a slab in our DFT code, with a search for lower electronic states, 2 runs (100 to 101 atoms): 50 to 79 s each on 16 vCPUs (AMD EPYC, Intel Xeon).", "RPBE single point on a slab in our DFT code, with a search for lower electronic states, 2 runs (100 to 101 atoms): 37 to 132 s each on 16 vCPUs (AMD EPYC, Intel Xeon).", "rev-vdW-DF2 force constants of an adsorbate by finite differences in our DFT code (101 atoms): 101 s on 16 vCPUs (AMD EPYC)."]}